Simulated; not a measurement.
{"formula": "PbNi3(P2O7)2", "space_group": "P2_1/c", "property": "infrared spectrum", "method": {"name": "r²SCAN+U (U = 2.4 eV on Ni), from the harmonic vibrations at Γ and the Born charges, with those charges from Berry phases, and with the electronic permittivity in HSE06", "program": "dft", "known_error": "In our tests of r²SCAN on 200 measured infrared and Raman lines of 41 crystals, half of the frequencies were within 1.6% and nine in ten within 7%, soft ones worst, but no intensity was compared with a measurement; none of those tests was on a magnet."}, "notes": ["In our tests HSE06's electronic permittivity was 5% below the measured one in MnO, and 7 to 25% below PBEsol+U's in four oxides.", "By symmetry, the optical modes are 30Ag + 30Bg, seen in Raman spectra alone; and 35Au + 34Bu, seen in infrared spectra alone.", "Only a few kinds of bond are examined in naming a mode's motion, so it may also stretch others.", "The lines are at their harmonic, transverse frequencies. Stability away from Γ wasn't calculated. Intensities are areas, averaged over directions and for a mole of the formula as it's written. A relative one has the largest as 100, and is null where symmetry forbids the line. Brackets give the direction of the field that is absorbed. Only the main shares of the kinetic energy are given.", "The values leave out spin–orbit coupling.", "The remaining notes are on the crystal's structure and ground state.", "In our tests on oxides of divalent Mn or Ni, the gap in r²SCAN with a U was mostly too narrow, by up to 1.8 eV.", "r²SCAN+U can choose the wrong magnetic order, or give one to a crystal that really has none."], "caution": "Some of these results are doubtful; see the notes after them.", "structure": {"cell": {"a": 7.443, "b": 7.697, "c": 9.482, "beta": 112.26}, "sites": [["Pb", "2a", 0, 0, 0], ["Ni", "2b", 0.5, 0, 0], ["Ni", "4e", 0.3169, 0.1257, 0.4744], ["P", "4e", 0.1038, 0.0582, 0.7001], ["P", "4e", 0.3892, 0.7032, 0.1942], ["O", "4e", 0.1011, 0.5227, 0.8101], ["O", "4e", 0.1269, 0.1776, 0.5814], ["O", "4e", 0.1815, 0.6297, 0.178], ["O", "4e", 0.2333, 0.1187, 0.8631], ["O", "4e", 0.3478, 0.624, 0.6121], ["O", "4e", 0.4736, 0.5745, 0.1135], ["O", "4e", 0.5016, 0.2101, 0.1338]], "relaxed_in": "r²SCAN+U (U = 2.4 eV on Ni)", "starting_structure": "a calculated one from the Materials Project"}, "values": {"infrared_active_lines": 69, "strongest_line_cm-1": 983, "its_intensity_km_per_mol": 1875, "total_intensity_km_per_mol": 15815, "highest_polar_longitudinal_frequency_cm-1": 1223, "lines": [{"frequency_cm-1": 50, "symmetry": "Bu (⊥ b)", "relative_intensity": 2, "raman_active": false, "kinetic_energy": "Pb 87%"}, {"frequency_cm-1": 51, "symmetry": "Au (∥ b)", "relative_intensity": 0, "raman_active": false, "kinetic_energy": "Pb 93%"}, {"frequency_cm-1": 62, "symmetry": "Bu (⊥ b)", "relative_intensity": 2, "raman_active": false, "kinetic_energy": "Pb 79%"}, {"frequency_cm-1": 66, "symmetry": "Au (∥ b)", "relative_intensity": 4, "raman_active": false, "kinetic_energy": "Pb 73%"}, {"frequency_cm-1": 77, "symmetry": "Au (∥ b)", "relative_intensity": 0, "raman_active": false, "kinetic_energy": "Pb 94%"}, {"frequency_cm-1": 90, "symmetry": "Bu (⊥ b)", "relative_intensity": 5, "raman_active": false, "kinetic_energy": "Pb 65%, O 16%"}, {"frequency_cm-1": 115, "symmetry": "Ag", "relative_intensity": null, "raman_active": true, "kinetic_energy": "O 74%, P 17%"}, {"frequency_cm-1": 121, "symmetry": "Au (∥ b)", "relative_intensity": 0, "raman_active": false, "kinetic_energy": "O 42%, Ni 41%, P 16%"}, {"frequency_cm-1": 126, "symmetry": "Bu (⊥ b)", "relative_intensity": 1, "raman_active": false, "kinetic_energy": "O 46%, Ni 38%"}, {"frequency_cm-1": 129, "symmetry": "Au (∥ b)", "relative_intensity": 0, "raman_active": false, "kinetic_energy": "Ni 42%, O 38%, P 19%"}, {"frequency_cm-1": 142, "symmetry": "Bu (⊥ b)", "relative_intensity": 1, "raman_active": false, "kinetic_energy": "Ni 47%, O 41%"}, {"frequency_cm-1": 143, "symmetry": "Ag", "relative_intensity": null, "raman_active": true, "kinetic_energy": "O 56%, Ni 31%"}, {"frequency_cm-1": 148, "symmetry": "Au (∥ b)", "relative_intensity": 0, "raman_active": false, "kinetic_energy": "O 55%, P 23%, Ni 19%", "motion": "turns P₂O₇ groups"}, {"frequency_cm-1": 151, "symmetry": "Bg", "relative_intensity": null, "raman_active": true, "kinetic_energy": "O 41%, Ni 37%, P 22%"}, {"frequency_cm-1": 154, "symmetry": "Ag", "relative_intensity": null, "raman_active": true, "kinetic_energy": "O 54%, Ni 26%, P 20%"}, {"frequency_cm-1": 155, "symmetry": "Bg", "relative_intensity": null, "raman_active": true, "kinetic_energy": "O 59%, P 25%, Ni 16%", "motion": "shifts P₂O₇ groups"}, {"frequency_cm-1": 156, "symmetry": "Bu (⊥ b)", "relative_intensity": 2, "raman_active": false, "kinetic_energy": "O 76%", "motion": "bends P₂O₇ groups"}, {"frequency_cm-1": 163, "symmetry": "Bu (⊥ b)", "relative_intensity": 2, "raman_active": false, "kinetic_energy": "Ni 68%, O 29%"}, {"frequency_cm-1": 165, "symmetry": "Au (∥ b)", "relative_intensity": 0, "raman_active": false, "kinetic_energy": "O 55%, Ni 37%"}, {"frequency_cm-1": 167, "symmetry": "Bg", "relative_intensity": null, "raman_active": true, "kinetic_energy": "O 51%, Ni 27%, P 22%"}, {"frequency_cm-1": 174, "symmetry": "Ag", "relative_intensity": null, "raman_active": true, "kinetic_energy": "Ni 55%, O 31%"}, {"frequency_cm-1": 179, "symmetry": "Au (∥ b)", "relative_intensity": 0, "raman_active": false, "kinetic_energy": "Ni 44%, O 43%"}, {"frequency_cm-1": 183, "symmetry": "Bg", "relative_intensity": null, "raman_active": true, "kinetic_energy": "O 61%, Ni 25%"}, {"frequency_cm-1": 184, "symmetry": "Bu (⊥ b)", "relative_intensity": 1, "raman_active": false, "kinetic_energy": "O 64%, Ni 22%"}, {"frequency_cm-1": 188, "symmetry": "Ag", "relative_intensity": null, "raman_active": true, "kinetic_energy": "O 41%, Ni 37%, P 23%"}, {"frequency_cm-1": 192, "symmetry": "Bg", "relative_intensity": null, "raman_active": true, "kinetic_energy": "O 66%, Ni 25%"}, {"frequency_cm-1": 197, "symmetry": "Au (∥ b)", "relative_intensity": 0, "raman_active": false, "kinetic_energy": "O 53%, Ni 39%"}, {"frequency_cm-1": 199, "symmetry": "Bg", "relative_intensity": null, "raman_active": true, "kinetic_energy": "Ni 69%, O 29%"}, {"frequency_cm-1": 205, "symmetry": "Ag", "relative_intensity": null, "raman_active": true, "kinetic_energy": "O 71%, P 18%", "motion": "turns P₂O₇ groups"}, {"frequency_cm-1": 206, "symmetry": "Bu (⊥ b)", "relative_intensity": 1, "raman_active": false, "kinetic_energy": "Ni 63%, O 30%"}, {"frequency_cm-1": 210, "symmetry": "Au (∥ b)", "relative_intensity": 11, "raman_active": false, "kinetic_energy": "Ni 57%, O 32%"}, {"frequency_cm-1": 217, "symmetry": "Ag", "relative_intensity": null, "raman_active": true, "kinetic_energy": "O 60%, Ni 34%"}, {"frequency_cm-1": 220, "symmetry": "Au (∥ b)", "relative_intensity": 0, "raman_active": false, "kinetic_energy": "O 51%, Ni 40%"}, {"frequency_cm-1": 221, "symmetry": "Bu (⊥ b)", "relative_intensity": 5, "raman_active": false, "kinetic_energy": "Ni 58%, O 26%"}, {"frequency_cm-1": 226, "symmetry": "Au (∥ b)", "relative_intensity": 1, "raman_active": false, "kinetic_energy": "Ni 49%, O 38%"}, {"frequency_cm-1": 229, "symmetry": "Bg", "relative_intensity": null, "raman_active": true, "kinetic_energy": "O 73%"}, {"frequency_cm-1": 234, "symmetry": "Au (∥ b)", "relative_intensity": 1, "raman_active": false, "kinetic_energy": "O 77%, Ni 21%", "motion": "bends P₂O₇ groups"}, {"frequency_cm-1": 237, "symmetry": "Ag", "relative_intensity": null, "raman_active": true, "kinetic_energy": "O 67%, P 17%, Ni 16%", "motion": "turns P₂O₇ groups"}, {"frequency_cm-1": 243, "symmetry": "Bu (⊥ b)", "relative_intensity": 6, "raman_active": false, "kinetic_energy": "O 79%, Ni 15%", "motion": "turns P₂O₇ groups"}, {"frequency_cm-1": 248, "symmetry": "Bg", "relative_intensity": null, "raman_active": true, "kinetic_energy": "O 70%, Ni 16%"}, {"frequency_cm-1": 248, "symmetry": "Bu (⊥ b)", "relative_intensity": 0, "raman_active": false, "kinetic_energy": "O 71%, Ni 23%"}, {"frequency_cm-1": 249, "symmetry": "Ag", "relative_intensity": null, "raman_active": true, "kinetic_energy": "O 55%, Ni 23%, P 22%", "motion": "shifts P₂O₇ groups"}, {"frequency_cm-1": 251, "symmetry": "Bg", "relative_intensity": null, "raman_active": true, "kinetic_energy": "O 75%, Ni 17%"}, {"frequency_cm-1": 251, "symmetry": "Au (∥ b)", "relative_intensity": 2, "raman_active": false, "kinetic_energy": "O 70%, Ni 23%"}, {"frequency_cm-1": 258, "symmetry": "Ag", "relative_intensity": null, "raman_active": true, "kinetic_energy": "O 82%", "motion": "bends P₂O₇ groups"}, {"frequency_cm-1": 261, "symmetry": "Au (∥ b)", "relative_intensity": 0, "raman_active": false, "kinetic_energy": "Ni 59%, O 36%"}, {"frequency_cm-1": 263, "symmetry": "Bg", "relative_intensity": null, "raman_active": true, "kinetic_energy": "O 62%, Ni 29%"}, {"frequency_cm-1": 268, "symmetry": "Bu (⊥ b)", "relative_intensity": 23, "raman_active": false, "kinetic_energy": "Ni 64%, O 29%"}, {"frequency_cm-1": 269, "symmetry": "Bg", "relative_intensity": null, "raman_active": true, "kinetic_energy": "O 67%, P 28%", "motion": "shifts P₂O₇ groups"}, {"frequency_cm-1": 276, "symmetry": "Bu (⊥ b)", "relative_intensity": 31, "raman_active": false, "kinetic_energy": "O 51%, Ni 44%"}, {"frequency_cm-1": 281, "symmetry": "Ag", "relative_intensity": null, "raman_active": true, "kinetic_energy": "O 58%, Ni 34%", "motion": "stretches Ni–O"}, {"frequency_cm-1": 282, "symmetry": "Bu (⊥ b)", "relative_intensity": 2, "raman_active": false, "kinetic_energy": "O 57%, Ni 33%"}, {"frequency_cm-1": 285, "symmetry": "Au (∥ b)", "relative_intensity": 0, "raman_active": false, "kinetic_energy": "O 49%, Ni 40%"}, {"frequency_cm-1": 292, "symmetry": "Bg", "relative_intensity": null, "raman_active": true, "kinetic_energy": "O 79%", "motion": "bends P₂O₇ groups"}, {"frequency_cm-1": 293, "symmetry": "Bu (⊥ b)", "relative_intensity": 4, "raman_active": false, "kinetic_energy": "O 73%", "motion": "bends P₂O₇ groups"}, {"frequency_cm-1": 304, "symmetry": "Ag", "relative_intensity": null, "raman_active": true, "kinetic_energy": "O 80%", "motion": "bends P₂O₇ groups"}, {"frequency_cm-1": 307, "symmetry": "Au (∥ b)", "relative_intensity": 7, "raman_active": false, "kinetic_energy": "O 75%, Ni 16%", "motion": "bends P₂O₇ groups"}, {"frequency_cm-1": 364, "symmetry": "Au (∥ b)", "relative_intensity": 0, "raman_active": false, "kinetic_energy": "O 89%", "motion": "bends P₂O₇ groups"}, {"frequency_cm-1": 369, "symmetry": "Ag", "relative_intensity": null, "raman_active": true, "kinetic_energy": "O 90%", "motion": "bends P₂O₇ groups"}, {"frequency_cm-1": 373, "symmetry": "Bg", "relative_intensity": null, "raman_active": true, "kinetic_energy": "O 87%", "motion": "bends P₂O₇ groups"}, {"frequency_cm-1": 378, "symmetry": "Ag", "relative_intensity": null, "raman_active": true, "kinetic_energy": "O 93%", "motion": "bends P₂O₇ groups"}, {"frequency_cm-1": 383, "symmetry": "Bu (⊥ b)", "relative_intensity": 0, "raman_active": false, "kinetic_energy": "O 86%", "motion": "bends P₂O₇ groups"}, {"frequency_cm-1": 386, "symmetry": "Au (∥ b)", "relative_intensity": 0, "raman_active": false, "kinetic_energy": "O 82%", "motion": "bends P₂O₇ groups"}, {"frequency_cm-1": 393, "symmetry": "Ag", "relative_intensity": null, "raman_active": true, "kinetic_energy": "O 96%", "motion": "bends P₂O₇ groups"}, {"frequency_cm-1": 400, "symmetry": "Bu (⊥ b)", "relative_intensity": 0, "raman_active": false, "kinetic_energy": "O 88%", "motion": "bends P₂O₇ groups"}, {"frequency_cm-1": 400, "symmetry": "Bg", "relative_intensity": null, "raman_active": true, "kinetic_energy": "O 89%", "motion": "bends P₂O₇ groups"}, {"frequency_cm-1": 407, "symmetry": "Au (∥ b)", "relative_intensity": 0, "raman_active": false, "kinetic_energy": "O 88%", "motion": "bends P₂O₇ groups"}, {"frequency_cm-1": 414, "symmetry": "Bu (⊥ b)", "relative_intensity": 0, "raman_active": false, "kinetic_energy": "O 75%, P 16%", "motion": "bends P₂O₇ groups"}, {"frequency_cm-1": 417, "symmetry": "Bg", "relative_intensity": null, "raman_active": true, "kinetic_energy": "O 90%", "motion": "bends P₂O₇ groups"}, {"frequency_cm-1": 453, "symmetry": "Bu (⊥ b)", "relative_intensity": 6, "raman_active": false, "kinetic_energy": "O 90%", "motion": "bends P₂O₇ groups"}, {"frequency_cm-1": 455, "symmetry": "Bg", "relative_intensity": null, "raman_active": true, "kinetic_energy": "O 83%, P 17%", "motion": "bends P₂O₇ groups"}, {"frequency_cm-1": 466, "symmetry": "Ag", "relative_intensity": null, "raman_active": true, "kinetic_energy": "O 91%", "motion": "bends P₂O₇ groups"}, {"frequency_cm-1": 467, "symmetry": "Au (∥ b)", "relative_intensity": 2, "raman_active": false, "kinetic_energy": "O 86%", "motion": "bends P₂O₇ groups"}, {"frequency_cm-1": 477, "symmetry": "Bg", "relative_intensity": null, "raman_active": true, "kinetic_energy": "O 94%", "motion": "bends P₂O₇ groups"}, {"frequency_cm-1": 478, "symmetry": "Bu (⊥ b)", "relative_intensity": 5, "raman_active": false, "kinetic_energy": "O 88%", "motion": "bends P₂O₇ groups"}, {"frequency_cm-1": 489, "symmetry": "Au (∥ b)", "relative_intensity": 3, "raman_active": false, "kinetic_energy": "O 79%, P 19%", "motion": "bends P₂O₇ groups"}, {"frequency_cm-1": 490, "symmetry": "Ag", "relative_intensity": null, "raman_active": true, "kinetic_energy": "O 85%", "motion": "bends P₂O₇ groups"}, {"frequency_cm-1": 516, "symmetry": "Bg", "relative_intensity": null, "raman_active": true, "kinetic_energy": "O 76%, P 23%", "motion": "bends P₂O₇ groups"}, {"frequency_cm-1": 516, "symmetry": "Bu (⊥ b)", "relative_intensity": 5, "raman_active": false, "kinetic_energy": "O 76%, P 23%", "motion": "bends P₂O₇ groups"}, {"frequency_cm-1": 520, "symmetry": "Ag", "relative_intensity": null, "raman_active": true, "kinetic_energy": "O 73%, P 25%", "motion": "bends P₂O₇ groups"}, {"frequency_cm-1": 521, "symmetry": "Au (∥ b)", "relative_intensity": 0, "raman_active": false, "kinetic_energy": "O 72%, P 27%", "motion": "bends P₂O₇ groups"}, {"frequency_cm-1": 524, "symmetry": "Bu (⊥ b)", "relative_intensity": 4, "raman_active": false, "kinetic_energy": "O 77%, P 21%", "motion": "bends P₂O₇ groups"}, {"frequency_cm-1": 531, "symmetry": "Ag", "relative_intensity": null, "raman_active": true, "kinetic_energy": "O 78%, P 22%", "motion": "bends P₂O₇ groups"}, {"frequency_cm-1": 533, "symmetry": "Bg", "relative_intensity": null, "raman_active": true, "kinetic_energy": "O 79%, P 20%", "motion": "bends P₂O₇ groups"}, {"frequency_cm-1": 533, "symmetry": "Au (∥ b)", "relative_intensity": 0, "raman_active": false, "kinetic_energy": "O 82%", "motion": "bends P₂O₇ groups"}, {"frequency_cm-1": 550, "symmetry": "Au (∥ b)", "relative_intensity": 30, "raman_active": false, "kinetic_energy": "O 68%, P 29%", "motion": "bends P₂O₇ groups"}, {"frequency_cm-1": 554, "symmetry": "Ag", "relative_intensity": null, "raman_active": true, "kinetic_energy": "O 72%, P 27%", "motion": "bends P₂O₇ groups"}, {"frequency_cm-1": 556, "symmetry": "Bu (⊥ b)", "relative_intensity": 21, "raman_active": false, "kinetic_energy": "O 73%, P 25%", "motion": "bends P₂O₇ groups"}, {"frequency_cm-1": 562, "symmetry": "Bg", "relative_intensity": null, "raman_active": true, "kinetic_energy": "O 65%, P 34%", "motion": "bends P₂O₇ groups"}, {"frequency_cm-1": 568, "symmetry": "Bu (⊥ b)", "relative_intensity": 43, "raman_active": false, "kinetic_energy": "O 67%, P 30%", "motion": "bends P₂O₇ groups"}, {"frequency_cm-1": 572, "symmetry": "Au (∥ b)", "relative_intensity": 10, "raman_active": false, "kinetic_energy": "O 75%, P 23%", "motion": "bends P₂O₇ groups"}, {"frequency_cm-1": 578, "symmetry": "Ag", "relative_intensity": null, "raman_active": true, "kinetic_energy": "O 75%, P 24%", "motion": "bends P₂O₇ groups"}, {"frequency_cm-1": 583, "symmetry": "Bg", "relative_intensity": null, "raman_active": true, "kinetic_energy": "O 80%, P 20%", "motion": "bends P₂O₇ groups"}, {"frequency_cm-1": 606, "symmetry": "Au (∥ b)", "relative_intensity": 8, "raman_active": false, "kinetic_energy": "O 81%, P 19%", "motion": "bends P₂O₇ groups"}, {"frequency_cm-1": 615, "symmetry": "Ag", "relative_intensity": null, "raman_active": true, "kinetic_energy": "O 79%, P 20%", "motion": "bends P₂O₇ groups"}, {"frequency_cm-1": 628, "symmetry": "Bg", "relative_intensity": null, "raman_active": true, "kinetic_energy": "O 87%", "motion": "bends P₂O₇ groups"}, {"frequency_cm-1": 629, "symmetry": "Bu (⊥ b)", "relative_intensity": 3, "raman_active": false, "kinetic_energy": "O 84%", "motion": "bends P₂O₇ groups"}, {"frequency_cm-1": 736, "symmetry": "Ag", "relative_intensity": null, "raman_active": true, "kinetic_energy": "P 51%, O 49%", "motion": "stretches P–O symmetrically"}, {"frequency_cm-1": 738, "symmetry": "Au (∥ b)", "relative_intensity": 6, "raman_active": false, "kinetic_energy": "P 51%, O 48%", "motion": "stretches P–O symmetrically"}, {"frequency_cm-1": 745, "symmetry": "Bg", "relative_intensity": null, "raman_active": true, "kinetic_energy": "O 50%, P 50%", "motion": "stretches P–O symmetrically"}, {"frequency_cm-1": 746, "symmetry": "Bu (⊥ b)", "relative_intensity": 5, "raman_active": false, "kinetic_energy": "O 51%, P 49%", "motion": "stretches P–O symmetrically"}, {"frequency_cm-1": 920, "symmetry": "Ag", "relative_intensity": null, "raman_active": true, "kinetic_energy": "O 81%, P 19%", "motion": "stretches P–O"}, {"frequency_cm-1": 922, "symmetry": "Bg", "relative_intensity": null, "raman_active": true, "kinetic_energy": "O 81%, P 19%", "motion": "stretches P–O"}, {"frequency_cm-1": 927, "symmetry": "Au (∥ b)", "relative_intensity": 47, "raman_active": false, "kinetic_energy": "O 83%, P 17%", "motion": "stretches P–O"}, {"frequency_cm-1": 929, "symmetry": "Bu (⊥ b)", "relative_intensity": 53, "raman_active": false, "kinetic_energy": "O 82%, P 18%", "motion": "stretches P–O"}, {"frequency_cm-1": 983, "symmetry": "Bu (⊥ b)", "relative_intensity": 100, "raman_active": false, "kinetic_energy": "O 71%, P 29%", "motion": "stretches P–O"}, {"frequency_cm-1": 984, "symmetry": "Au (∥ b)", "relative_intensity": 5, "raman_active": false, "kinetic_energy": "O 71%, P 29%", "motion": "stretches P–O"}, {"frequency_cm-1": 1013, "symmetry": "Bg", "relative_intensity": null, "raman_active": true, "kinetic_energy": "O 81%, P 18%", "motion": "stretches P–O"}, {"frequency_cm-1": 1022, "symmetry": "Ag", "relative_intensity": null, "raman_active": true, "kinetic_energy": "O 85%", "motion": "stretches P–O antisymmetrically"}, {"frequency_cm-1": 1030, "symmetry": "Au (∥ b)", "relative_intensity": 26, "raman_active": false, "kinetic_energy": "O 93%", "motion": "stretches P–O"}, {"frequency_cm-1": 1034, "symmetry": "Bu (⊥ b)", "relative_intensity": 13, "raman_active": false, "kinetic_energy": "O 93%", "motion": "stretches P–O"}, {"frequency_cm-1": 1038, "symmetry": "Bg", "relative_intensity": null, "raman_active": true, "kinetic_energy": "O 89%", "motion": "stretches P–O"}, {"frequency_cm-1": 1041, "symmetry": "Ag", "relative_intensity": null, "raman_active": true, "kinetic_energy": "O 78%, P 22%", "motion": "stretches P–O"}, {"frequency_cm-1": 1048, "symmetry": "Ag", "relative_intensity": null, "raman_active": true, "kinetic_energy": "O 73%, P 27%", "motion": "stretches P–O"}, {"frequency_cm-1": 1052, "symmetry": "Au (∥ b)", "relative_intensity": 7, "raman_active": false, "kinetic_energy": "O 69%, P 31%", "motion": "stretches P–O"}, {"frequency_cm-1": 1057, "symmetry": "Bg", "relative_intensity": null, "raman_active": true, "kinetic_energy": "O 64%, P 36%", "motion": "stretches P–O antisymmetrically"}, {"frequency_cm-1": 1058, "symmetry": "Bu (⊥ b)", "relative_intensity": 32, "raman_active": false, "kinetic_energy": "O 68%, P 31%", "motion": "stretches P–O"}, {"frequency_cm-1": 1079, "symmetry": "Au (∥ b)", "relative_intensity": 54, "raman_active": false, "kinetic_energy": "O 61%, P 39%", "motion": "stretches P–O antisymmetrically"}, {"frequency_cm-1": 1081, "symmetry": "Bu (⊥ b)", "relative_intensity": 45, "raman_active": false, "kinetic_energy": "O 58%, P 42%", "motion": "stretches P–O antisymmetrically"}, {"frequency_cm-1": 1093, "symmetry": "Ag", "relative_intensity": null, "raman_active": true, "kinetic_energy": "O 59%, P 41%", "motion": "stretches P–O antisymmetrically"}, {"frequency_cm-1": 1111, "symmetry": "Au (∥ b)", "relative_intensity": 13, "raman_active": false, "kinetic_energy": "O 57%, P 43%", "motion": "stretches P–O antisymmetrically"}, {"frequency_cm-1": 1114, "symmetry": "Bu (⊥ b)", "relative_intensity": 59, "raman_active": false, "kinetic_energy": "O 57%, P 43%", "motion": "stretches P–O antisymmetrically"}, {"frequency_cm-1": 1123, "symmetry": "Ag", "relative_intensity": null, "raman_active": true, "kinetic_energy": "O 60%, P 40%", "motion": "stretches P–O antisymmetrically"}, {"frequency_cm-1": 1129, "symmetry": "Ag", "relative_intensity": null, "raman_active": true, "kinetic_energy": "O 55%, P 45%", "motion": "stretches P–O antisymmetrically"}, {"frequency_cm-1": 1133, "symmetry": "Bg", "relative_intensity": null, "raman_active": true, "kinetic_energy": "O 56%, P 44%", "motion": "stretches P–O antisymmetrically"}, {"frequency_cm-1": 1149, "symmetry": "Au (∥ b)", "relative_intensity": 36, "raman_active": false, "kinetic_energy": "O 56%, P 44%", "motion": "stretches P–O antisymmetrically"}, {"frequency_cm-1": 1151, "symmetry": "Bu (⊥ b)", "relative_intensity": 83, "raman_active": false, "kinetic_energy": "O 55%, P 45%", "motion": "stretches P–O antisymmetrically"}, {"frequency_cm-1": 1154, "symmetry": "Bg", "relative_intensity": null, "raman_active": true, "kinetic_energy": "O 57%, P 43%", "motion": "stretches P–O antisymmetrically"}, {"frequency_cm-1": 1210, "symmetry": "Bg", "relative_intensity": null, "raman_active": true, "kinetic_energy": "O 57%, P 43%", "motion": "stretches P–O antisymmetrically"}]}, "ground_state": {"method": "r²SCAN+U", "program": "dft", "energy_above_hull_meV_per_atom": 0, "magnetic_order": "antiferromagnetic"}, "notes_on_the_results": {"notes": ["The second strongest line, at 1151 cm⁻¹, is 83% as strong as the strongest, so a small error could make them change places.", "The Born charges, as means over directions and each element's atoms, are 3.38 for Pb, 2.28 for Ni, 3.72 for P and −1.79 for O. A line's dipole needn't follow from the mean Born charges, since their principal values run from −3.31 to −0.95 for O."]}, "run_times": {"this_property": ["r²SCAN+U finite-difference Γ-point phonons with their ground state (44 atoms, 3×3×3 k-mesh, spin-polarised): 2.0 h on 16 vCPUs (Intel Xeon).", "r²SCAN+U single point with Berry-phase polarisation, 67 runs (44 atoms, 3×3×3 k-mesh, spin-polarised): 37 s to 1.7 min each on 16 vCPUs (Intel Xeon), summing to 78 min.", "HSE06 single point (44 atoms, 6 k-points, spin-polarised): 1.7 min on 16 vCPUs (Intel Xeon).", "HSE06 DFPT permittivity and Born charges with their ground state (44 atoms, 6 k-points, further k-points of its own for the field's response, spin-polarised): 12 min on 32 vCPUs (Intel Xeon).", "Together these used 60 vCPU-hours."]}}